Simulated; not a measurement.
{"property": "formation energy and charge levels of a defect in a 2D semiconductor or insulator", "host": "monolayer MoS₂ (2H)", "formula": "MoS2", "defect": "Co on a site of Mo beside O on a site of S", "symbol": "Co_Mo–O_S", "series": ["Atoms on a site of Mo, beside O on a site of S, in monolayer MoS₂, with what is put in changing", "Monolayers with Co on the site of a cation beside O on the site of an anion, with the host changing"], "method": "Plane-wave PAW DFT in our DFT code, on a free-standing monolayer that repeats only in its plane, with no symmetry and no vibrations. r²SCAN+rVV10 made 111 rough relaxations in a cell of 48 sites at one k-point, from different sites, remade bonds, random moves and net spins, and from the lowest neutral shapes among 120 relaxations in the learned potential PET-MAD and in another. r²SCAN+rVV10 relaxed the lowest few at each charge in the main cell of 108 sites at Γ, and HSE06, which has no dispersion here, relaxed the lowest few of those, and each charge's shape at the next. r²SCAN+rVV10 also tried HSE06's lowest. rev-vdW-DF2 relaxed only r²SCAN+rVV10's lowest, or failing that HSE06's. Each of these three functionals has its own lattice, which is held. Forces were brought under 0.025 eV/Å. The charges from −2 to +2 were tried. The screened hybrid is a single point on HSE06's structure. It is r²SCAN with a share of exact exchange that follows the sheet's calculated screening, from 6% at short range to 100% at long range. Spin–orbit coupling is only in the values that name it, which are single points with any moment along the normal. Each listed charge's lowest state in the main cell was tested by our DFT code's search for lower electronic states. A charged cell is corrected to a lone defect by our own form of the dielectric-slab correction (after Komsa and others, Phys. Rev. X 4, 031044), with r²SCAN+rVV10's static polarisabilities and the far atoms' potentials.", "lab_check_and_known_error": "This kind missed its lab check for levels, sites and ionisation energies, and passed it for the type of doping. The levels were measured by tunnelling in Mo and W dichalcogenides on substrates, while these sheets are free, and are themselves uncertain by 0.1 to 0.35 eV. With spin–orbit shifts added, HSE06's one-electron levels missed 21 measured depths by 0.30 eV on average (14% of the gap, against a mark of 10%), mostly by being shallower, and ordered 87% of clearly different pairs rightly. Its charge transition levels missed 12 by 0.29 eV (15%), the screened hybrid's by 0.27 (14%), and both ordered only 55% rightly. HSE06 had the measured type of doping in 24 of 26 cases, and the site, shape or spin in 10 of 14, some of them measured on thicker crystals, and two hosts' ionisation energies missed by 3% on average. Before doubtful measurements were set aside those were 25 of 29, 10 of 15 and, for three hosts, 6%. No formation energy was checked against a measurement. In r²SCAN+rVV10, and mostly in Mo and W dichalcogenides, a cell about twice as large moved formation energies and levels by 0.02 eV on average (under 1% of the mean energy or gap), though a shallow carrier's can move by 0.2. In that functional VASP repeated 49 formation energies to 0.02 eV on average (0.7% of their mean size), and 99 levels to under 0.01 eV (0.3% of the gap). In 59 cases from across this kind, a search with three times the starts found an HSE06 state that was over 0.1 eV lower (4% of a typical gap) at 10 of 195 charges, by up to 0.85 eV, though at none in a Mo or W dichalcogenide.", "definitions": "A defect counts as named while its guests stay near their sites and no other atom leaves its own by most of a bond. Other defects of the same atoms, such as swaps, weren't searched in full. Charge transition levels are thermodynamic, between the lowest shapes and spins found at each charge, and include the weakly screened energy of charging a sheet in vacuum. Of the band gaps, only the screened hybrid's and G₀W₀'s have that energy too, so a level just beyond another method's edge (a negative depth) can be inside a free sheet's gap. The screened hybrid's depths can be a few tenths of an eV too large, as its gap is mostly wider than G₀W₀'s and lacks spin–orbit coupling. A substrate or a dielectric would narrow the gap, and make donors and acceptors shallower. A carrier spreads over the cell if its mean weight on the outer half of the atoms is over 60% of that on all. A charge that is only such a carrier isn't counted, and a method that doesn't hold a charge has no value for its levels. A defect that is positive at mid-gap acts as a donor, and one that is negative as an acceptor, while a neutral one may still be a deep trap. There two charges are given where a level lies within 0.1 eV, and a neutral defect's spread carrier counts as given up. The screening length is 2π times the in-plane polarisability. One-electron levels are Kohn–Sham eigenvalues above that method's valence band, aligned by the far atoms with no charge correction. They're among the ten bands on either side of the last filled one, less those that spread over the cell. Without spin or spin–orbit coupling each holds two electrons. HSE06's solid reservoirs have r²SCAN+rVV10's cells, which are scaled to its own minimum unless they hold layers, chains or molecules. In a limit that is rich in one of the host's elements, the monolayer sets the other's, and no further compound is considered. A method in which the monolayer is unstable against its elements has no such limits. Heights count from the bent sheet, and nearest atoms are in Å from the defect's middle, with z along the normal. Moments are Hirshfeld's. A small v is a vacancy.", "notes": ["The functionals differ over magnetic metals, and HSE06 suits them least, so formation energies from metallic Co are less sure, though the levels don't rest on that. In HSE06, r²SCAN+rVV10 and rev-vdW-DF2 that metal has 2.0, 1.7 and 1.6 μB, and a cohesion of 3.2, 4.9 and 5.2 eV an atom.", "Co_Mo–O_S(+1) is counted, in r²SCAN+rVV10 and the runs that start from it, with a net spin of 0 μB and another shape. There: One Co lies 0.28 Å along the normal and 0.28 Å sideways from a site of Mo, with 5 S at 2.19 (×2), 2.28 (×2) and 2.30 Å and 4 Mo at 2.95 (×2) and 3.16 (×2) Å. One O lies 0.34 Å inwards and 0.36 Å sideways from a site of S, with 2 Mo at 1.96 Å. The two sites are 2.41 Å apart. The Co and the O are 2.92 Å apart.", "Co_Mo–O_S(0) is counted, in r²SCAN+rVV10 and the runs that start from it, with a net spin of 1 μB and another shape. There: One Co lies 0.27 Å along the normal and 0.38 Å sideways from a site of Mo, with 5 S at 2.18, 2.21, 2.24, 2.29 and 2.32 Å and 4 Mo at 2.86, 2.92, 3.07 and 3.31 Å. One O lies 0.36 Å inwards and 0.33 Å sideways from a site of S, with 2 Mo at 1.94 and 1.98 Å. The two sites are 2.40 Å apart. The Co and the O are 2.95 Å apart.", "Co_Mo–O_S(-1) is counted, in r²SCAN+rVV10 and the runs that start from it, with a net spin of 2 μB and another shape. There: One Co lies 0.27 Å along the normal and 0.41 Å sideways from a site of Mo, with 5 S at 2.19 (×2), 2.25 (×2) and 2.34 Å and 4 Mo at 2.85 (×2) and 3.23 (×2) Å. One O lies 0.37 Å inwards and 0.29 Å sideways from a site of S, with 2 Mo at 1.96 Å. The two sites are 2.40 Å apart. The Co and the O are 2.96 Å apart.", "In r²SCAN+rVV10 the level to the charge +2 lies well inside the valence band, and isn't listed.", "In the screened hybrid the charge -2 is stable over less than 0.15 eV, which is within the method's error."], "host_values": {"lattice_constants_Å": {"HSE06": [3.15], "r²SCAN+rVV10": [3.172], "rev-vdW-DF2": [3.17]}, "bonds_in_HSE06_Å": {"Mo–S": [2.39]}, "band_gap_eV": {"HSE06": 2.22, "screened hybrid": 2.75, "r²SCAN+rVV10": 1.77, "rev-vdW-DF2": 1.73, "r²SCAN+rVV10 with spin–orbit coupling": 1.73, "G₀W₀ from r²SCAN, on HSE06's structure": 2.49}, "valence_band_from_the_vacuum_eV": {"HSE06": -6.38, "screened hybrid": -6.66, "r²SCAN+rVV10": -6.16, "rev-vdW-DF2": -6.16, "r²SCAN+rVV10 with spin–orbit coupling": -6.12}, "static_screening_length_in_r²SCAN+rVV10_Å": 42.2, "formation_energy_eV_per_formula_unit": {"HSE06": -2.92, "r²SCAN+rVV10": -2.78, "rev-vdW-DF2": -2.68}}, "formation_energy_when_neutral_eV": {"caution": "Some of these results are doubtful; see the notes after them.", "from hcp Co, O₂ gas, bcc Mo and α-S": {"HSE06": 3.22, "r²SCAN+rVV10": 2.61, "rev-vdW-DF2": 2.33}, "on the two limits": "They are lower bounds, since a guest's own compounds with the host's elements may form first, which can raise them by several eV.", "Mo-rich, with Co from hcp Co and O from O₂ gas": {"HSE06": 1.76, "r²SCAN+rVV10": 1.23, "rev-vdW-DF2": 0.99}, "S-rich, with Co from hcp Co and O from O₂ gas": {"HSE06": 0.3, "r²SCAN+rVV10": -0.16, "rev-vdW-DF2": -0.35}, "notes_on_the_results": {"caution": ["At the charge 0, r²SCAN+rVV10 has another shape or spin than HSE06, and rev-vdW-DF2 starts from that."]}}, "energy_to_part_it_into_its_two_neutral_defects_eV": {"HSE06": 0.24, "r²SCAN+rVV10": 0.25, "rev-vdW-DF2": 0.34}, "charge_with_the_Fermi_level_at_mid_gap": {"HSE06": "0", "screened hybrid": "0", "r²SCAN+rVV10": "0", "rev-vdW-DF2": "0"}, "charges_stable_within_the_gap": {"HSE06": [1, 0, -1], "screened hybrid": [1, 0, -1, -2]}, "charge_transition_levels": [{"transition": "(+1/0)", "from_the_vacuum_eV": {"HSE06": -6.05, "screened hybrid": -6.04, "r²SCAN+rVV10": -5.88, "rev-vdW-DF2": -5.83, "r²SCAN+rVV10 with spin–orbit coupling": -5.88}, "above_the_valence_band_eV": {"HSE06": 0.33, "screened hybrid": 0.62, "r²SCAN+rVV10": 0.28, "rev-vdW-DF2": 0.33, "r²SCAN+rVV10 with spin–orbit coupling": 0.24}, "below_the_conduction_band_eV": {"HSE06": 1.9, "screened hybrid": 2.14, "r²SCAN+rVV10": 1.49, "rev-vdW-DF2": 1.39, "r²SCAN+rVV10 with spin–orbit coupling": 1.48}, "notes_on_the_results": {"caution": ["At the charge +1, r²SCAN+rVV10 has another shape or spin than HSE06, and rev-vdW-DF2 starts from that. At the charge 0, r²SCAN+rVV10 has another shape or spin than HSE06, and rev-vdW-DF2 starts from that."]}}, {"transition": "(0/-1)", "from_the_vacuum_eV": {"HSE06": -5.02, "screened hybrid": -4.96, "r²SCAN+rVV10": -4.85, "rev-vdW-DF2": -4.8, "r²SCAN+rVV10 with spin–orbit coupling": -4.85}, "above_the_valence_band_eV": {"HSE06": 1.36, "screened hybrid": 1.7, "r²SCAN+rVV10": 1.31, "rev-vdW-DF2": 1.36, "r²SCAN+rVV10 with spin–orbit coupling": 1.27}, "below_the_conduction_band_eV": {"HSE06": 0.87, "screened hybrid": 1.06, "r²SCAN+rVV10": 0.46, "rev-vdW-DF2": 0.36, "r²SCAN+rVV10 with spin–orbit coupling": 0.46}, "notes_on_the_results": {"caution": ["At the charge 0, r²SCAN+rVV10 has another shape or spin than HSE06, and rev-vdW-DF2 starts from that. At the charge -1, r²SCAN+rVV10 has another shape or spin than HSE06, and rev-vdW-DF2 starts from that."]}}, {"transition": "(-1/-2)", "caution": "Some of these results are doubtful; see the notes after them.", "from_the_vacuum_eV": {"HSE06": -4.04, "screened hybrid": -4.02, "r²SCAN+rVV10": -3.94, "rev-vdW-DF2": -3.57, "r²SCAN+rVV10 with spin–orbit coupling": -3.94}, "above_the_valence_band_eV": {"HSE06": 2.33, "screened hybrid": 2.64, "r²SCAN+rVV10": 2.22, "rev-vdW-DF2": 2.59, "r²SCAN+rVV10 with spin–orbit coupling": 2.18}, "below_the_conduction_band_eV": {"HSE06": -0.11, "screened hybrid": 0.11, "r²SCAN+rVV10": -0.45, "rev-vdW-DF2": -0.86, "r²SCAN+rVV10 with spin–orbit coupling": -0.45}, "notes_on_the_results": {"caution": ["At the charge -1, r²SCAN+rVV10 has another shape or spin than HSE06, and rev-vdW-DF2 starts from that."]}}], "agreement_of_the_methods": "HSE06, r²SCAN+rVV10 and rev-vdW-DF2 agree on the sign of the formation energy from the elements, and span 0.89 eV, or 28% of the largest. HSE06, screened hybrid, r²SCAN+rVV10 and rev-vdW-DF2 agree on its charge at mid-gap. From the vacuum, the 4 functionals' (+1/0) levels span 0.22 eV, or 10% of HSE06's gap. From the vacuum, the 4 functionals' (0/-1) levels span 0.22 eV, or 10% of HSE06's gap. From the vacuum, the 4 functionals' (-1/-2) levels span 0.47 eV, or 21% of HSE06's gap.", "states": [{"charge": 1, "method": "HSE06", "net_spin_μB": 2, "structure": "One Co lies 0.09 Å along the normal and 0.08 Å sideways from a site of Mo, with 1 O at 2.19 Å, 5 S at 2.40 (×2), 2.42 and 2.44 (×2) Å and 6 Mo at 3.06 (×2), 3.15 (×2) and 3.22 (×2) Å. One O lies 0.52 Å inwards and 0.15 Å sideways from a site of S, with 2 Mo at 1.98 Å and 1 Co at 2.19 Å. The two sites are 2.39 Å apart. The Co and the O are 2.20 Å apart.", "largest_moments_μB": ["Co 2.35", "Mo -0.23", "Mo -0.23", "Mo -0.14", "Mo -0.14", "S 0.11", "S 0.11"], "Bader_charges_e": ["Co +0.93", "O -1.06"], "one_electron_levels_in_the_gap_eV": {"HSE06": ["0.96: up, empty, 59% on Mo, 35% on S, 5% on Co", "1.04: up, empty, 57% on Mo, 36% on S, 5% on Co", "1.44: up, empty, 64% on Mo, 29% on S", "1.29 (×2): down, empty, 52% on Mo, 32% on S, 15% on Co"], "r²SCAN+rVV10 with spin–orbit coupling": ["0.68 (×2): empty", "0.86 (×2): empty", "1.14 (×2): empty", "1.59 (×2): empty"]}, "charge_correction_eV": 0.72, "nearest_atoms": ["Co 0.00 -0.95 -0.14", "O 0.00 0.95 0.97", "Mo -1.48 1.73 -0.08", "Mo 1.48 1.73 -0.08", "S 1.56 -1.89 1.48", "S -1.56 -1.89 1.48", "S -1.62 -1.96 -1.60", "S 1.62 -1.96 -1.60", "S 0.00 0.87 -1.73", "S -1.55 3.51 1.50", "S 1.55 3.51 1.50", "S 3.05 0.80 1.50", "S -3.05 0.80 1.50", "Mo 3.15 -1.05 -0.03", "Mo -3.15 -1.05 -0.03", "Mo 1.59 -3.75 -0.04", "Mo -1.59 -3.75 -0.04", "Mo 0.00 4.45 -0.05"], "next_states_found": [{"higher_by_eV": {"HSE06": 0.1}, "net_spin_μB": 0, "structure": "One Co lies 0.28 Å along the normal and 0.29 Å sideways from a site of Mo, with 5 S at 2.18 (×2), 2.29 (×2) and 2.30 Å and 4 Mo at 2.92 (×2) and 3.13 (×2) Å. One O lies 0.34 Å inwards and 0.37 Å sideways from a site of S, with 2 Mo at 1.94 Å. The two sites are 2.39 Å apart. The Co and the O are 2.92 Å apart."}, {"higher_by_eV": {"HSE06": 0.15}, "net_spin_μB": 2, "structure": "One Co lies 0.06 Å along the normal and 0.05 Å sideways from a site of Mo, with 1 O at 2.19 Å, 5 S at 2.30 (×3), 2.33 and 2.52 Å and 6 Mo at 3.08 (×2), 3.10, 3.14, 3.21 and 3.23 Å. One O lies 0.54 Å inwards and 0.16 Å sideways from a site of S, with 2 Mo at 1.96 and 1.99 Å and 1 Co at 2.19 Å. The two sites are 2.39 Å apart. The Co and the O are 2.19 Å apart."}]}, {"charge": 0, "method": "HSE06", "net_spin_μB": 3, "structure": "One Co lies 0.08 Å along the normal and 0.14 Å sideways from a site of Mo, with 1 O at 2.14 Å, 5 S at 2.40 (×2), 2.43 (×2) and 2.45 Å and 6 Mo at 3.01 (×2), 3.13 (×2) and 3.29 (×2) Å. One O lies 0.53 Å inwards and 0.17 Å sideways from a site of S, with 2 Mo at 1.98 Å and 1 Co at 2.14 Å. The two sites are 2.39 Å apart. The Co and the O are 2.14 Å apart.", "largest_moments_μB": ["Co 2.43", "Mo 0.22", "Mo 0.22", "Mo -0.18", "Mo -0.18", "S 0.14", "S 0.14"], "Bader_charges_e": ["Co +0.96", "O -1.07"], "one_electron_levels_in_the_gap_eV": {"HSE06": ["0.17: up, filled, 83% on S, 11% on Co, 6% on Mo", "0.36: up, filled, 59% on Mo, 37% on S", "1.27: up, empty, 56% on Mo, 37% on S, 6% on Co", "1.48: up, empty, 63% on Mo, 28% on S, 5% on Co", "1.57: down, empty, 61% on Mo, 27% on S, 10% on Co", "1.63: down, empty, 40% on Mo, 35% on S, 24% on Co"], "r²SCAN+rVV10 with spin–orbit coupling": ["0.02: filled", "0.08: filled", "0.47: filled", "1.03 (×2): empty", "1.16: empty", "1.33: empty", "1.47: empty"]}, "nearest_atoms": ["Co 0.00 -0.92 -0.14", "O 0.00 0.92 0.95", "Mo -1.48 1.70 -0.11", "Mo 1.48 1.70 -0.11", "S 1.53 -1.93 1.47", "S -1.53 -1.93 1.47", "S 1.59 -1.99 -1.59", "S -1.58 -1.99 -1.59", "S 0.00 0.89 -1.78", "S -1.54 3.47 1.49", "S 1.54 3.47 1.49", "S 3.03 0.76 1.48", "S -3.03 0.76 1.48", "Mo 3.12 -1.10 -0.04", "Mo -3.12 -1.10 -0.04", "Mo 1.56 -3.81 -0.03", "Mo -1.56 -3.81 -0.03", "Mo 0.00 4.42 -0.06"], "next_states_found": [{"higher_by_eV": {"HSE06": 0.18}, "net_spin_μB": 1, "structure": "One Co lies 0.26 Å along the normal and 0.38 Å sideways from a site of Mo, with 5 S at 2.18, 2.21, 2.23, 2.29 and 2.35 Å and 4 Mo at 2.84, 2.91, 3.04 and 3.30 Å. One O lies 0.37 Å inwards and 0.33 Å sideways from a site of S, with 2 Mo at 1.92 and 1.97 Å. The two sites are 2.38 Å apart. The Co and the O are 2.93 Å apart."}, {"higher_by_eV": {"HSE06": 0.23}, "net_spin_μB": 1, "structure": "One Co lies 0.08 Å along the normal and 0.21 Å sideways from a site of Mo, with 1 O at 2.11 Å, 5 S at 2.37, 2.45 (×2) and 2.48 (×2) Å and 4 Mo at 2.96 (×2) and 3.15 (×2) Å. One O lies 0.51 Å inwards and 0.18 Å sideways from a site of S, with 2 Mo at 1.98 Å and 1 Co at 2.11 Å. The two sites are 2.39 Å apart. The Co and the O are 2.11 Å apart. Its moments are opposed (a broken-symmetry state), so this isn't a true gap between multiplets."}]}, {"charge": -1, "method": "HSE06", "net_spin_μB": 4, "structure": "One Co lies 0.08 Å along the normal and 0.11 Å sideways from a site of Mo, with 1 O at 2.15 Å, 5 S at 2.39, 2.42 (×2) and 2.45 (×2) Å and 6 Mo at 3.00, 3.10 (×2), 3.20 and 3.25 (×2) Å. One O lies 0.55 Å inwards and 0.14 Å sideways from a site of S, with 2 Mo at 1.96 and 2.01 Å and 1 Co at 2.15 Å. The two sites are 2.38 Å apart. The Co and the O are 2.15 Å apart.", "largest_moments_μB": ["Co 2.53", "Mo 0.39", "Mo 0.21", "Mo -0.19", "S 0.18", "S 0.18", "S 0.14"], "Bader_charges_e": ["Co +1.00", "O -1.07"], "one_electron_levels_in_the_gap_eV": {"HSE06": ["0.32: up, filled, 82% on S, 12% on Co, 6% on Mo", "0.56: up, filled, 55% on Mo, 39% on S, 5% on Co", "0.72: up, filled, 58% on Mo, 36% on S, 5% on Co", "1.56: up, empty, 61% on Mo, 30% on S, 5% on Co", "0.29: down, filled, 60% on Mo, 27% on S, 12% on Co", "1.80: down, empty, 58% on Mo, 27% on S, 13% on Co", "1.97: down, empty, 47% on Mo, 34% on S, 18% on Co"], "r²SCAN+rVV10 with spin–orbit coupling": ["0.10 (×2): filled", "0.15: filled", "0.30: filled", "0.63: filled", "0.88: filled", "1.33: empty", "1.46 (×2): empty"]}, "charge_correction_eV": 0.78, "nearest_atoms": ["Co -0.03 -0.93 -0.14", "O 0.03 0.93 0.93", "Mo -1.43 1.73 -0.10", "Mo 1.54 1.74 -0.10", "S 1.55 -1.87 1.46", "S -1.54 -1.92 1.47", "S -1.60 -1.99 -1.59", "S 1.60 -1.93 -1.60", "S 0.04 0.90 -1.77", "S -3.00 0.78 1.48", "S -1.51 3.50 1.49", "S 1.58 3.51 1.50", "S 3.09 0.80 1.49", "Mo -3.12 -1.08 -0.04", "Mo 1.58 -3.76 -0.03", "Mo 3.17 -1.02 -0.05", "Mo -1.57 -3.79 -0.03", "Mo 0.03 4.46 -0.05"], "next_states_found": [{"higher_by_eV": {"HSE06": 0.21}, "net_spin_μB": 2, "structure": "One Co lies 0.08 Å along the normal and 0.12 Å sideways from a site of Mo, with 1 O at 2.19 Å, 5 S at 2.36, 2.39, 2.43 and 2.49 (×2) Å and 6 Mo at 3.01, 3.05, 3.17 (×2), 3.25 and 3.28 Å. One O lies 0.55 Å inwards and 0.14 Å sideways from a site of S, with 2 Mo at 1.96 and 2.00 Å and 1 Co at 2.19 Å. The two sites are 2.39 Å apart. The Co and the O are 2.19 Å apart. Its moments are opposed (a broken-symmetry state), so this isn't a true gap between multiplets."}, {"higher_by_eV": {"HSE06": 0.31}, "net_spin_μB": 2, "structure": "One Co lies 0.24 Å along the normal and 0.41 Å sideways from a site of Mo, with 5 S at 2.20 (×2), 2.24 (×2) and 2.42 Å and 4 Mo at 2.84 (×2) and 3.21 (×2) Å. One O lies 0.38 Å inwards and 0.31 Å sideways from a site of S, with 2 Mo at 1.95 Å. The two sites are 2.39 Å apart. The Co and the O are 2.93 Å apart."}]}, {"charge": -2, "method": "HSE06", "net_spin_μB": 5, "structure": "One Co lies 0.07 Å along the normal and 0.08 Å sideways from a site of Mo, with 1 O at 2.13 Å, 5 S at 2.40 (×2), 2.42 (×2) and 2.45 Å and 6 Mo at 3.06 (×2), 3.17 (×2) and 3.24 (×2) Å. One O lies 0.56 Å inwards and 0.11 Å sideways from a site of S, with 2 Mo at 1.99 Å and 1 Co at 2.13 Å. The two sites are 2.39 Å apart. The Co and the O are 2.12 Å apart.", "largest_moments_μB": ["Co 2.63", "Mo 0.33", "Mo 0.33", "S 0.17", "S 0.17", "S 0.17", "S 0.17"], "Bader_charges_e": ["Co +1.04", "O -1.09"], "one_electron_levels_in_the_gap_eV": {"HSE06": ["0.10: up, filled, 54% on S, 26% on Mo, 10% on O, 9% on Co", "0.54: up, filled, 82% on S, 13% on Co, 6% on Mo", "0.72: up, filled, 53% on Mo, 41% on S, 5% on Co", "0.82: up, filled, 53% on Mo, 40% on S, 6% on Co", "1.05: up, filled, 63% on Mo, 28% on S, 5% on Co", "0.09: down, filled, 55% on Mo, 36% on S, 5% on O", "0.53: down, filled, 58% on Mo, 28% on S, 14% on Co", "2.04: down, empty, 66% on Mo, 24% on S, 8% on Co"], "r²SCAN+rVV10 with spin–orbit coupling": ["0.02: filled", "0.12: filled", "0.25: filled", "0.29: filled", "0.35: filled", "0.77 (×2): filled", "0.90: filled", "1.01: filled", "1.63: empty"]}, "charge_correction_eV": 3.11, "nearest_atoms": ["Co 0.00 -0.92 -0.13", "O 0.00 0.92 0.93", "Mo -1.50 1.74 -0.10", "Mo 1.50 1.74 -0.10", "S -1.55 -1.87 1.47", "S 1.55 -1.87 1.47", "S 1.61 -1.93 -1.59", "S -1.61 -1.93 -1.59", "S 0.00 0.90 -1.77", "S 3.05 0.81 1.48", "S -3.05 0.81 1.48", "S -1.54 3.52 1.50", "S 1.54 3.52 1.50", "Mo 3.16 -1.02 -0.04", "Mo -3.16 -1.02 -0.04", "Mo 1.58 -3.75 -0.03", "Mo -1.58 -3.75 -0.03", "Mo 0.00 4.47 -0.05"], "next_states_found": [{"higher_by_eV": {"HSE06": 0.21}, "net_spin_μB": 3, "structure": "One Co lies 0.08 Å along the normal and 0.08 Å sideways from a site of Mo, with 1 O at 2.16 Å, 5 S at 2.37, 2.40, 2.43, 2.47 and 2.49 Å and 6 Mo at 3.06, 3.10, 3.14, 3.19 and 3.25 (×2) Å. One O lies 0.57 Å inwards and 0.11 Å sideways from a site of S, with 2 Mo at 1.98 and 2.00 Å and 1 Co at 2.16 Å. The two sites are 2.39 Å apart. The Co and the O are 2.15 Å apart. Its moments are opposed (a broken-symmetry state), so this isn't a true gap between multiplets."}, {"higher_by_eV": {"HSE06": 0.45}, "net_spin_μB": 3, "structure": "One Co lies 0.20 Å along the normal and 0.35 Å sideways from a site of Mo, with 5 S at 2.23 (×4) and 2.52 Å and 4 Mo at 2.92 (×2) and 3.20 (×2) Å. One O lies 0.43 Å inwards and 0.30 Å sideways from a site of S, with 2 Mo at 1.95 Å. The two sites are 2.39 Å apart. The Co and the O are 2.81 Å apart."}]}], "lowest_neutral_shapes_of_the_search": [{"method": "r²SCAN+rVV10, roughly, in the small cell", "above_the_lowest_eV": 0.0, "net_spin_μB": 1, "structure": "One Co lies 0.27 Å along the normal and 0.38 Å sideways from a site of Mo, with 5 S at 2.18, 2.20, 2.25, 2.28 and 2.32 Å and 4 Mo at 2.86, 2.92, 3.10 and 3.29 Å. One O lies 0.35 Å inwards and 0.34 Å sideways from a site of S, with 2 Mo at 1.94 and 1.98 Å. The two sites are 2.40 Å apart. The Co and the O are 2.96 Å apart."}, {"method": "r²SCAN+rVV10, roughly, in the small cell", "above_the_lowest_eV": 0.21, "net_spin_μB": 3, "structure": "One Co lies 0.07 Å along the normal and 0.16 Å sideways from a site of Mo, with 1 O at 2.12 Å, 5 S at 2.40 (×3) and 2.44 (×2) Å and 6 Mo at 3.00 (×2), 3.15 (×2) and 3.31 (×2) Å. One O lies 0.53 Å inwards and 0.13 Å sideways from a site of S, with 2 Mo at 2.00 Å and 1 Co at 2.12 Å. The two sites are 2.40 Å apart. The Co and the O are 2.11 Å apart."}, {"method": "r²SCAN+rVV10, roughly, in the small cell", "above_the_lowest_eV": 0.39, "net_spin_μB": 1, "structure": "One Co lies 0.35 Å along the normal and 0.49 Å sideways from a site of Mo, with 1 O at 1.97 Å, 4 S at 2.19 (×2), 2.27 and 2.31 Å and 3 Mo at 2.72, 2.87 and 2.98 Å. From it, that site's other neighbours are 1 S at 3.31 Å. One O lies 0.65 Å inwards and 0.06 Å sideways from a site of S, with 1 Co at 1.97 Å and 2 Mo at 1.98 and 2.04 Å. The two sites are 2.40 Å apart. The Co and the O are 1.96 Å apart."}, {"method": "r²SCAN+rVV10, roughly, in the small cell", "above_the_lowest_eV": 0.5, "net_spin_μB": 1, "structure": "One Co lies 0.17 Å along the normal and 0.46 Å sideways from a site of Mo, with 1 O at 1.93 Å, 4 S at 2.24 (×3) and 2.34 Å and 3 Mo at 2.73, 2.89 and 2.97 Å. From it, that site's other neighbours are 1 S at 3.20 Å. One O lies 0.41 Å inwards and 0.18 Å sideways from a site of S, with 1 Co at 1.93 Å and 2 Mo at 2.02 and 2.05 Å. The two sites are 2.40 Å apart. The Co and the O are 1.94 Å apart."}], "run_times": ["r²SCAN+rVV10 single point in our DFT code (48 atoms): 16 s on 4 vCPUs (AMD EPYC).", "r²SCAN+rVV10 rough relaxations of the search, up to eight in turn, in our DFT code, 21 runs (48 atoms): 74 to 1,275 s each on 4 vCPUs (AMD EPYC 9755).", "relaxations with a learned potential, and not DFT (48 atoms): 4 s on one shared H100.", "relaxations with the learned potential PET-MAD, and not DFT (48 atoms): 122 s on 16 vCPUs (AMD EPYC).", "r²SCAN+rVV10 single point in our DFT code, 6 runs (108 atoms): 28 to 157 s each on 16 vCPUs (AMD EPYC, AMD EPYC 9755, Intel Xeon 6975P-C).", "r²SCAN+rVV10 relaxation in our DFT code, 15 runs (108 atoms): 96 to 269 s each on 16 vCPUs (AMD EPYC 9755, Intel Xeon 6975P-C).", "HSE06 single point in our DFT code (108 atoms): 13 s on one H200.", "HSE06 relaxation in our DFT code, 16 runs (108 atoms): 18 to 44 s each on one H100.", "HSE06 search for a lower electronic state in our DFT code, 6 runs (108 atoms): 52 to 90 s each on one H100.", "r²SCAN+rVV10 search for a lower electronic state in our DFT code, 5 runs (108 atoms): 412 to 695 s each on 16 vCPUs (AMD EPYC 9755, Intel Xeon 6975P-C).", "screened hybrid single point in our DFT code (108 atoms): 24 s on one H200.", "screened hybrid single point with a search for a lower electronic state in our DFT code, 4 runs (108 atoms): 99 to 112 s each on one H100.", "rev-vdW-DF2 single point in our DFT code (108 atoms): 30 s on 16 vCPUs (AMD EPYC).", "rev-vdW-DF2 relaxation with a search for a lower electronic state in our DFT code, 4 runs (108 atoms): 88 to 379 s each on 16 vCPUs (AMD EPYC 9755, Intel Xeon 6975P-C).", "r²SCAN+rVV10 spin–orbit single point in our DFT code (108 atoms): 11 s on one H200.", "r²SCAN+rVV10 spin–orbit single point with a search for a lower electronic state in our DFT code, 4 runs (108 atoms): 19 to 45 s each on one H100."]}